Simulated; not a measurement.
{"material": "amorphous Zr₇₃Hf₂₇ oxynitride with 49% N", "family": "amorphous high-κ oxides", "design": {"base": "Zr", "second": "Hf", "second_percent": 27, "third": null, "third_percent": 0, "fourth": null, "fourth_percent": 0, "nitrogen": 49}, "nominal_atomic_percent": {"Hf": 10.36, "N": 30.2, "O": 31.43, "Zr": 28.01}, "method": "One cell of this glass, which learned potentials quenched from the melt and DFT then relaxed. One cell's values scatter about the glass's. Springs kept the hot anions from pairing. So fast a quench leaves more disorder than a real glass has, and the composition may really crystallise or unmix. VASP then calculated the cells in r²SCAN+rVV10 at one k-point, without spin. A cell counts as relaxed if no force is over 0.15 eV/Å. A learned potential proposes how the ions follow a strain or a field, and directions in which it slides are pinned. That can leave one cell's modulus a fifth too high. The moduli are Voigt's averages, an upper bound. Neighbours are counted within 1.32 times the cation's usual distance to its three nearest anions, and their means are over the cations. The mean bond length averages each kind of bond's median. The formation energy is from the elements' crystals and molecules, whose runs had their own cutoff and k-meshes, with no correction. The electrons' responses are plain r²SCAN's. The spectrum is of independent electrons on a finer mesh, with the empty bands raised by HSE06's shift. Tauc's line is fitted where α is 30,000 to 200,000 per cm, and no gap is given where it ends well below the cells' lowest transitions. The index is at 633 nm, from ε∞ in a finite field, with that spectrum's dispersion.", "check_against_measurements": {"summary": "Against measurements on dense films and bulk glasses of oxides and oxynitrides, this method's mean error, and its root-mean-square error in a change, were: density 1% low and 5% (45 cases); Young's modulus 18% low and 21% (29 cases); index 1% high and 3% (34 cases); dielectric constant κ 3% low and 37% (76 cases); Tauc gap 13% low and 23% (31 cases, and 1 with no value). Over amorphous materials of all sorts, they were 1% high and 2% for 50 bond lengths, and 1% high and 13% for 53 coordination numbers. No formation energy or thermal conductivity was compared.", "properties": {"density": {"bar": "met", "least_change_taken_as_resolved": "12%"}, "Young's modulus": {"bar": "missed, with an error in a change of 21% (23% among films), against a bar of 11% and 64% for predicting no change", "least_change_taken_as_resolved": "26%"}, "refractive index": {"bar": "missed, with an error in a change of 4.1% among films, against a bar of 3.5% and 19% for predicting no change", "least_change_taken_as_resolved": "7%"}, "dielectric constant κ": {"bar": "missed, with an error in a change of 37% (45% among films), against a bar of 15% and 90% for predicting no change", "least_change_taken_as_resolved": "57%"}, "Tauc gap": {"bar": "missed, with an error in a change of 23%, against a bar of 9% and 39% for predicting no change", "least_change_taken_as_resolved": "26%"}, "mean bond length": {"bar": "missed, with an error in a change of 2.7% among films, against a bar of 2% and 22% for predicting no change", "least_change_taken_as_resolved": "4%"}, "mean coordination number": {"bar": "missed, with an error in a change of 13% (15% among films), against a bar of 10% and 69% for predicting no change", "least_change_taken_as_resolved": "17%"}}}, "known_limit": "In the comparison with measurements, five of nine films with much La or Zr had a calculated κ of 1.6 to 1.8 times the measured one, though two of LaLuO₃ had a third too little. So a rise in κ that comes from adding either may not be real.", "atoms_in_the_cell": {"Hf": 11, "N": 30, "O": 33, "Zr": 28}, "density_g_per_cm3": 6.776, "youngs_modulus_gpa": 114.397, "mean_coordination": 5.795, "mean_bond_length_angstrom": 2.146, "formation_energy_ev_per_atom": -2.678, "bulk_modulus_gpa": 120.034, "shear_modulus_gpa": 42.649, "failures": [], "structure_from_the_learned_potential": {"cubic_cell_side_angstrom": 11.005, "positions_angstrom": {"Hf": [[4.353, 5.266, 5.815], [1.521, 1.31, 9.118], [4.173, 2.324, 7.588], [9.214, 4.573, 5.692], [8.858, 2.281, 3.0], [0.61, 8.16, 1.768], [8.108, 10.285, 5.235], [5.303, 8.463, 7.906], [6.365, 10.915, 1.809], [3.215, 10.675, 2.065], [9.731, 2.906, 8.582]], "N": [[4.86, 0.704, 3.092], [8.759, 10.12, 7.117], [6.572, 9.774, 9.087], [3.06, 4.587, 0.265], [0.061, 4.507, 0.933], [0.85, 8.709, 3.765], [8.813, 8.393, 4.688], [7.106, 2.694, 3.859], [4.461, 6.451, 3.926], [2.432, 6.071, 6.063], [9.943, 6.884, 1.973], [3.954, 9.12, 3.312], [2.039, 0.483, 4.042], [2.083, 2.061, 7.129], [1.536, 10.208, 8.956], [3.096, 8.975, 6.135], [1.838, 3.777, 3.124], [9.283, 9.933, 9.853], [0.236, 10.292, 5.845], [8.648, 1.654, 9.92], [1.839, 6.548, 2.557], [4.376, 10.123, 0.463], [0.082, 7.945, 7.439], [7.093, 6.818, 3.23], [3.57, 1.749, 9.552], [7.105, 9.01, 1.061], [2.991, 1.789, 1.58], [8.586, 2.89, 6.853], [6.758, 9.794, 3.523], [8.159, 3.889, 1.613]], "O": [[9.226, 0.626, 4.259], [8.142, 0.943, 1.516], [4.031, 9.941, 8.597], [8.682, 6.422, 6.745], [10.067, 9.759, 1.939], [10.641, 6.016, 4.888], [3.53, 4.315, 7.83], [5.502, 6.624, 6.699], [5.897, 1.504, 0.291], [4.459, 6.849, 1.024], [0.804, 3.384, 9.209], [3.583, 7.509, 9.0], [6.612, 0.492, 5.786], [0.472, 1.296, 10.884], [7.271, 4.981, 5.136], [6.247, 8.922, 6.077], [7.15, 6.242, 0.387], [10.631, 1.103, 8.2], [5.387, 3.579, 6.538], [1.678, 9.824, 1.032], [9.37, 6.999, 9.991], [5.998, 1.395, 8.239], [5.23, 4.169, 1.696], [5.814, 3.953, 10.088], [10.535, 4.553, 7.276], [9.907, 3.75, 3.975], [1.469, 7.534, 10.915], [4.35, 3.906, 4.185], [4.093, 1.073, 5.763], [6.261, 7.209, 9.209], [1.16, 5.904, 8.69], [10.745, 1.455, 2.336], [8.876, 4.341, 9.798]], "Zr": [[2.73, 9.141, 10.266], [0.283, 5.254, 3.058], [3.429, 5.142, 2.501], [2.184, 7.518, 7.473], [1.615, 4.124, 7.445], [3.399, 2.116, 3.763], [1.094, 2.661, 1.461], [10.62, 9.997, 7.98], [4.179, 2.857, 0.227], [6.671, 4.555, 3.056], [7.862, 0.234, 8.472], [0.124, 10.768, 3.775], [2.781, 7.746, 4.317], [7.426, 2.916, 10.906], [5.416, 7.873, 2.457], [7.748, 8.447, 10.219], [5.422, 5.9, 10.525], [5.081, 0.163, 9.761], [10.666, 8.046, 5.352], [9.764, 0.267, 0.3], [10.07, 6.395, 8.243], [5.07, 10.369, 4.72], [2.168, 10.957, 6.119], [7.142, 7.105, 5.353], [6.872, 2.474, 5.857], [8.459, 8.34, 2.597], [9.123, 5.499, 0.58], [1.414, 5.493, 10.699]]}}, "structure_relaxed_by_dft": {"cubic_cell_side_angstrom": 11.023, "positions_angstrom": {"Hf": [[4.357, 5.265, 5.869], [1.518, 1.323, 9.135], [4.184, 2.344, 7.61], [9.22, 4.591, 5.693], [8.906, 2.296, 3.002], [0.598, 8.166, 1.765], [8.178, 10.332, 5.253], [5.321, 8.49, 7.89], [6.415, 10.956, 1.82], [3.232, 10.673, 2.048], [9.755, 2.91, 8.589]], "N": [[4.868, 0.702, 3.087], [8.788, 10.094, 7.149], [6.574, 9.809, 9.103], [2.898, 4.42, 0.369], [0.018, 4.532, 0.93], [0.856, 8.709, 3.772], [8.821, 8.424, 4.689], [7.144, 2.718, 3.872], [4.471, 6.457, 3.909], [2.424, 6.076, 6.076], [9.936, 6.914, 1.961], [4.004, 9.129, 3.31], [2.05, 0.482, 4.065], [2.1, 2.064, 7.144], [1.528, 10.238, 9.016], [3.099, 8.983, 6.171], [1.806, 3.768, 3.141], [9.302, 9.951, 9.878], [0.243, 10.325, 5.836], [8.657, 1.646, 9.911], [1.827, 6.553, 2.58], [4.376, 10.075, 0.451], [0.12, 7.962, 7.436], [7.093, 6.847, 3.237], [3.573, 1.74, 9.562], [7.085, 9.036, 1.075], [2.999, 1.755, 1.601], [8.609, 2.903, 6.854], [6.833, 9.885, 3.545], [8.146, 3.909, 1.621]], "O": [[9.274, 0.661, 4.262], [8.166, 0.997, 1.492], [4.022, 9.912, 8.635], [8.705, 6.456, 6.738], [10.099, 9.774, 1.942], [10.646, 6.041, 4.894], [3.525, 4.328, 7.837], [5.502, 6.663, 6.692], [5.91, 1.473, 0.28], [4.45, 6.759, 0.996], [0.796, 3.4, 9.203], [3.659, 7.455, 9.042], [6.679, 0.507, 5.843], [0.471, 1.337, 10.893], [7.283, 5.007, 5.125], [6.269, 8.962, 6.079], [7.137, 6.305, 0.346], [10.657, 1.107, 8.206], [5.432, 3.621, 6.609], [1.684, 9.828, 1.04], [9.387, 6.999, 9.988], [5.991, 1.4, 8.252], [5.159, 4.056, 1.814], [5.79, 3.996, 10.171], [10.54, 4.565, 7.272], [9.936, 3.757, 3.997], [1.483, 7.517, 10.953], [4.24, 3.91, 4.301], [4.132, 1.077, 5.777], [6.358, 7.249, 9.137], [1.159, 5.912, 8.69], [10.772, 1.479, 2.313], [8.858, 4.311, 9.832]], "Zr": [[2.731, 9.121, 10.302], [0.272, 5.244, 3.075], [3.407, 5.143, 2.535], [2.221, 7.506, 7.497], [1.607, 4.139, 7.414], [3.403, 2.114, 3.762], [1.13, 2.704, 1.429], [10.654, 10.005, 8.018], [4.183, 2.838, 0.263], [6.68, 4.57, 3.042], [7.865, 0.236, 8.452], [0.139, 10.799, 3.764], [2.816, 7.783, 4.331], [7.442, 2.906, 10.921], [5.405, 7.863, 2.397], [7.762, 8.479, 10.243], [5.433, 5.976, 10.419], [5.064, 0.15, 9.766], [10.678, 8.061, 5.354], [9.798, 0.284, 0.297], [10.1, 6.415, 8.232], [5.134, 10.427, 4.72], [2.172, 10.996, 6.122], [7.157, 7.126, 5.37], [6.881, 2.501, 5.873], [8.469, 8.345, 2.609], [9.11, 5.524, 0.565], [1.385, 5.469, 10.712]]}}, "run_times": ["melt and quench on the learned potential PET-MAD-S 1.6 (with VASP's single points, to correct its pressure), 6 runs (99 to 102 atoms): 6,578 to 12,658 s each on 4 vCPUs (AMD EPYC).", "r²SCAN+rVV10 relaxation in VASP, 6 runs (99 to 102 atoms): 393 to 1,436 s each on 16 vCPUs (AMD EPYC, Intel Xeon).", "r²SCAN response to a field in VASP, 4 runs (99 atoms): 1,795 to 3,531 s each on 16 vCPUs (AMD EPYC, Intel Xeon).", "r²SCAN+rVV10 force constants in VASP, 4 runs (99 atoms): 478 to 1,552 s each on 16 vCPUs (AMD EPYC, Intel Xeon).", "r²SCAN+rVV10 elastic constants in VASP, 6 runs (99 to 102 atoms): 766 to 1,424 s each on 16 vCPUs (AMD EPYC, Intel Xeon).", "HSE06 levels in VASP, 4 runs (99 atoms): 187 to 351 s each on 16 vCPUs (AMD EPYC, Intel Xeon).", "r²SCAN optical spectrum in VASP, 4 runs (99 atoms): 630 to 1,119 s each on 16 vCPUs (AMD EPYC, Intel Xeon)."]}